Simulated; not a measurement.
{"formula": "ZrCo4Rh", "space_group": "F-43m", "property": "electric field gradients and quadrupole couplings", "method": {"name": "r²SCAN", "program": "dft", "known_error": "In our tests on 74 crystals, none a known magnet or with a U, 83 quadrupole couplings lay typically 10% from the measured ones, but small ones can be far off, and in four salts with nearly degenerate d orbitals Fe's Mössbauer splittings were mostly 1.6 to 3 times too large."}, "notes": ["The gradients are for atoms at rest. Vzz is the tensor's principal value of largest size. A coupling is the size of eQVzz/h, for the isotope's tabulated quadrupole moment Q (Stone, IAEA, INDC(NDS)-0833, 2021).", "The gradients are those of the magnetic state, whose order, uneven filling of the orbitals or slight distortion can give a site a gradient or an asymmetry that the structure's symmetry forbids. Where it makes a site's atoms differ, the largest is given. An NQR line leaves out the hyperfine field of that order, which would split it.", "The remaining notes are on the crystal's structure and ground state.", "r²SCAN puts the magnetic metals Cr, Fe and Co too low in energy beside many of their compounds, so one that has been made can seem unstable, most of all where that element is among its competing phases.", "r²SCAN can give a metal moments that are too large, or that the real one lacks, and can choose the wrong order."], "caution": "The crystal's structure or ground state is in some doubt; see the notes after the results.", "structure": {"cell": {"a": 6.768}, "sites": [["Zr", "4a", 0, 0, 0], ["Co", "16e", 0.625, 0.625, 0.625], ["Rh", "4c", 0.25, 0.25, 0.25]], "relaxed_in": "r²SCAN", "starting_structure": "a calculated one from the Alexandria database"}, "values": {"sites": {"Zr": {"Vzz_1e21_V_per_m2": 0.0}, "Co": {"Vzz_1e21_V_per_m2": -4.2, "asymmetry": 0.0, "Vzz_axis": "along ⟨111⟩", "isotope": "59Co", "quadrupole_coupling_size_MHz": 42.6, "highest_NQR_line_MHz": 9.13}, "Rh": {"Vzz_1e21_V_per_m2": 0.0}}}, "ground_state": {"method": "r²SCAN", "program": "dft", "energy_above_hull_meV_per_atom": 46, "magnetic_order": "ferromagnetic"}, "notes_on_the_results": {"notes": ["Among the atoms of Co, Vzz lies along 4 different directions.", "By Löwdin's projections, Co's d orbitals hold 7.72 electrons, and dxy + dx²−y² − (dxz + dyz)/2 − dz² is 0.00, with z along the axis of Vzz. These counts move charge from anions to cations, so they compare only between sites with like neighbours, and to about 0.03 electron. A positive imbalance makes Vzz more positive, but uneven p orbitals, which aren't counted, often outweigh it.", "The remaining notes are on the crystal's structure and ground state.", "The ground state leaves out spin–orbit coupling, which is strong on Rh, and can change or remove the moments, and with them the order and any gap."]}, "run_times": {"this_property": ["r²SCAN single point with electric field gradients, 2 runs (6 atoms, spin-polarised): 46 s (13×13×13 k-mesh) and 97 s (17×17×17 k-mesh) on 4 vCPUs (AMD EPYC).", "r²SCAN single point (6 atoms, 11×11×11 k-mesh, spin-polarised): 50 s on 4 vCPUs (AMD EPYC).", "Together these used 13 vCPU-minutes."]}}